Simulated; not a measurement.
{"formula": "MnC7O4NH17Br2", "space_group": "P2_1", "property": "a calculation that gave no result", "of": {"calculation": "magnetocrystalline anisotropy", "settings": {"functional": "r2SCAN", "self-consistent": false}}, "method": {"name": "magnetocrystalline anisotropy, for the crystal as relaxed in r²SCAN+rVV10", "program": "dft"}, "notes": ["The remaining notes are on the crystal's structure and ground state.", "Without a U, the gap in r²SCAN+rVV10 of a compound with moments on an open d shell can be several times too narrow.", "r²SCAN+rVV10 can choose the wrong magnetic order, or give one to a crystal that really has none."], "structure": {"cell": {"a": 8.217, "b": 8.192, "c": 9.228, "beta": 91.36}, "sites": [["N", "2a", 0.1742, -0.002, 0.3339], ["H", "2a", 0.0914, 0.2395, 0.3644], ["H", "2a", 0.1068, 0.9845, 0.4265], ["H", "2a", 0.1084, 0.3482, 0.9182], ["H", "2a", 0.1151, 0.9313, 0.2536], ["H", "2a", 0.2079, 0.761, -0.0077], ["H", "2a", 0.2174, 0.3292, 0.6257], ["H", "2a", 0.2646, 0.4866, 0.7516], ["H", "2a", 0.343, 0.2836, 0.7804], ["H", "2a", 0.3472, 0.8383, 0.4313], ["H", "2a", 0.3559, 0.3526, 0.3774], ["H", "2a", 0.3802, 0.5187, 0.0206], ["H", "2a", 0.3902, 0.1113, 0.5365], ["H", "2a", 0.3957, 0.913, 0.2557], ["H", "2a", 0.4015, 0.5907, 0.2011], ["H", "2a", 0.4216, 0.2408, 0.2271], ["H", "2a", 0.4664, 0.7149, 0.0541], ["H", "2a", 0.4415, 0.593, 0.5786], ["Mn", "2a", 0.0025, 0.064, 0.8346], ["C", "2a", 0.1257, 0.2037, 0.1389], ["C", "2a", 0.1778, 0.1767, 0.2953], ["C", "2a", 0.2398, 0.356, 0.74], ["C", "2a", 0.347, 0.9448, 0.361], ["C", "2a", 0.3542, 0.2322, 0.3274], ["C", "2a", 0.3753, 0.6271, 0.0894], ["C", "2a", 0.4259, 0.0972, 0.4237], ["O", "2a", 0.0893, 0.0836, 0.0615], ["O", "2a", 0.0954, 0.3144, 0.8152], ["O", "2a", 0.1271, 0.3513, 0.096], ["O", "2a", 0.2171, 0.7004, 0.0841], ["Br", "2a", 0.1065, 0.5917, 0.4294], ["Br", "2a", 0.2586, 0.8904, 0.7779]], "relaxed_in": "r²SCAN+rVV10", "starting_structure": "a measured one from the Crystallography Open Database"}, "ground_state": {"method": "r²SCAN+rVV10", "program": "dft", "energy_above_hull_meV_per_atom": 119, "magnetic_order": "antiferromagnetic"}, "notes_on_the_results": {"notes": ["The anisotropy is not settled, since spin–orbit coupling cants the spins or mixes the levels too strongly for second variation to hold. Second variation gives K = 0.0346 MJ/m³, which isn't given as a value. Spin–orbit coupling is added to the collinear state by second variation. In r²SCAN the spin moments within atomic spheres are Mn ±4.19 μB. Without spin–orbit coupling, and on a rough k-mesh, the gap is about 3.5 eV. The finest k-mesh has 216 points, with 327 empty bands and a smearing of 0.05 eV."]}, "run_times": {"this_calculation": ["r²SCAN single point with force-theorem magnetic anisotropy, 2 runs (64 atoms, 3×3×3 k-mesh, spin-polarised): 3.4 min and 25 min (6×6×6 k-mesh for the non-self-consistent bands) on 16 vCPUs (AMD EPYC).", "pymatgen, Ewald sums of magnetic dipoles: 2 s on 4 vCPUs (AMD EPYC).", "Together these used 7.5 vCPU-hours."]}}